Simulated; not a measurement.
{"formula": "MnFe5Al6", "space_group": "Cmmm", "property": "electric field gradients and quadrupole couplings", "method": {"name": "r²SCAN", "program": "dft", "known_error": "In our tests on 74 crystals, none a known magnet or with a U, 83 quadrupole couplings lay typically 10% from the measured ones, but small ones can be far off, and in four salts with nearly degenerate d orbitals Fe's Mössbauer splittings were mostly 1.6 to 3 times too large."}, "notes": ["The gradients are for atoms at rest. Vzz is the tensor's principal value of largest size. A coupling is the size of eQVzz/h, for the isotope's tabulated quadrupole moment Q (Stone, IAEA, INDC(NDS)-0833, 2021). A site's number counts its element's sites in the structure's order.", "At Mn, Fe1, Fe2 and Fe3, a coarser mesh of k-points may change the gradient by up to a quarter, or by 0.04 × 10²¹ V/m² where it is small.", "The gradients are those of the magnetic state, whose order, uneven filling of the orbitals or slight distortion can give a site a gradient or an asymmetry that the structure's symmetry forbids. Where it makes a site's atoms differ, the largest is given. An NQR line leaves out the hyperfine field of that order, which would split it.", "The remaining notes are on the crystal's structure and ground state.", "A non-collinear magnetic order, of which none was calculated, may be lower.", "r²SCAN can give a metal moments that are too large, or that the real one lacks, and can choose the wrong order."], "caution": "The crystal's structure or ground state is in some doubt; see the notes after the results.", "values": {"sites": {"Mn": {"Vzz_1e21_V_per_m2": 4.67, "asymmetry": 0.04, "isotope": "55Mn", "quadrupole_coupling_size_MHz": 37.3, "highest_NQR_line_MHz": 11.2}, "Fe1": {"Vzz_1e21_V_per_m2": 1.26, "asymmetry": 0.0}, "Fe2": {"Vzz_1e21_V_per_m2": 2.51, "asymmetry": 0.03}, "Fe3": {"Vzz_1e21_V_per_m2": 1.62, "asymmetry": 0.05}, "Al1": {"Vzz_1e21_V_per_m2": -0.95, "asymmetry": 0.28, "Vzz_axis": "along c", "isotope": "27Al", "quadrupole_coupling_size_MHz": 3.38, "highest_NQR_line_MHz": 0.999}, "Al2": {"Vzz_1e21_V_per_m2": -0.91, "asymmetry": 0.17, "Vzz_axis": "along c", "isotope": "27Al", "quadrupole_coupling_size_MHz": 3.23, "highest_NQR_line_MHz": 0.963}}}, "structure": {"cell": {"a": 3.734, "b": 11.231, "c": 7.416}, "sites": [["Mn", "2a", 0, 0, 0], ["Fe", "2d", 0, 0, 0.5], ["Fe", "4i", 0, 0.3313, 0], ["Fe", "4j", 0, 0.3329, 0.5], ["Al", "4l", 0, 0.5, 0.2503], ["Al", "8n", 0, 0.1668, 0.2503]], "relaxed_in": "r²SCAN", "starting_structure": "a calculated one from the Alexandria database"}, "ground_state": {"method": "r²SCAN", "program": "dft", "energy_above_hull_meV_per_atom": 0, "magnetic_order": "ferrimagnetic"}, "notes_on_the_results": {"notes": ["By Löwdin's projections, Al1's p orbital along the axis of Vzz holds 0.97 electrons, and the two across it 0.80 each on average; Al2's p orbital along the axis of Vzz holds 0.97 electrons, and the two across it 0.80 each on average. These counts move charge from anions to cations, so they compare only between sites with like neighbours, and to about 0.03 electron. In our tests an imbalance of under 0.2 electron followed the gradient poorly.", "The remaining notes are on the crystal's structure and ground state.", "The crystal's relaxation moved far from the starting structure."]}, "run_times": {"this_property": ["r²SCAN single point with electric field gradients, 2 runs (12 atoms, spin-polarised): 29 s (600 k-points) and 48 s (1,152 k-points) on 16 vCPUs (AMD EPYC).", "r²SCAN single point (12 atoms, 600 k-points, spin-polarised): 42 s on 16 vCPUs (AMD EPYC).", "Together these used 32 vCPU-minutes."]}}